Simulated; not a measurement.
{"formula": "NaNiIrO4", "space_group": "Imma", "property": "band gap", "method": {"name": "HSE06, without phonons or spin–orbit coupling", "program": "The DFT code (and the DFT code for the ground state's spin–orbit coupling)", "known_error": "In our tests on 44 magnetic insulators of 3d metals, HSE06 missed the measured gap, mostly an edge of absorption, by 0.7 eV on average, and was usually too wide."}, "notes": ["HSE06 with spin–orbit coupling isn't set up here for magnets.", "Spin–orbit coupling, which is left out, may change this gap.", "An atomic sphere holds only a third to three quarters of a 4d or 5d ion's spin.", "Coordinates of k are in the reciprocal axes of the conventional cell.", "The remaining notes are on the crystal's structure and ground state.", "The ground state's two gaps alone don't show whether spin–orbit coupling has inverted the bands.", "The magnetic orders were compared without spin–orbit coupling, which is strong on Ir, and can change which is lowest.", "r²SCAN+U can choose the wrong magnetic order, or give one to a crystal that really has none."], "caution": "Some of these results are doubtful; see the notes after them.", "structure": {"cell": {"a": 6.151, "b": 6.295, "c": 8.632}, "sites": [["Na", "4e", 0, 0.25, 0.6374], ["Ni", "4c", 0.25, 0.25, 0.25], ["Ir", "4a", 0, 0, 0], ["O", "8h", 0, 0.0407, 0.2206], ["O", "8i", 0.2041, 0.25, 0.003]], "relaxed_in": "r²SCAN+U (U = 2.4 eV on Ni)", "starting_structure": "a calculated one from the Alexandria database"}, "values": {"band_gap_eV": 0.99, "gap_type": "direct", "valence_top_at": "zone-boundary point k = (0, 0, 1)", "conduction_bottom_at": "zone-boundary point k = (0, 0, 1)", "least_direct_gap_eV": 0.99, "band_gap_with_spin_orbit_eV": null, "sizes_of_the_largest_moments_within_atomic_spheres_μB": {"Ni": 1.62, "Ir": 0.85, "O": 0.17}}, "ground_state": {"method": "r²SCAN+U", "program": "The DFT code, and the DFT code for spin–orbit coupling, in r²SCAN's locally collinear form", "energy_above_hull_meV_per_atom": 36, "band_gap_eV": 0.33, "band_gap_with_spin_orbit_eV": 0.15, "magnetic_order": "ferrimagnetic"}, "notes_on_the_results": {"notes": ["Both edges belong to the spin of the positive moments.", "HSE06 can hold up moments and open a false gap in a compound of a 4d or 5d metal that is really a metal, as many ruthenates and molybdates are.", "The remaining notes are on the crystal's structure and ground state.", "That build's U acts on slightly different orbitals, and its runs started from the ground state's moments, but not from its filling of the orbitals. The two runs' gaps are 0.15 eV with the coupling and 0.35 eV without it. The gap with the coupling is given as it stands, so its difference from the ground state's own gap includes the change of PAW data.", "With spin–orbit coupling, Ir's spin density can point many ways within each atom, and r²SCAN has no unique form for that. The run with it takes the locally collinear form, which follows the spin's direction at each point. The gap and Ir's spin can depend strongly on that choice, and on the code. The projected form, which is the DFT code's default and takes only the spin along one axis, tends to give narrower gaps, and the multicollinear form wider ones. None is known to be the most accurate."]}, "run_times": {"this_property": ["HSE06 single point with band energies, 2 runs (14 atoms, 48 k-points, bands at 6 k-points, spin-polarised): 23 to 44 s each on 16 vCPUs.", "PBEsol+U single point, 6 runs (14 atoms, 16 k-points, spin-polarised): 5 to 9 s each on 4 vCPUs (Intel Xeon), summing to 41 s.", "PBEsol+U search for the lowest filling of the orbitals (14 atoms, 16 k-points, spin-polarised, light settings): 11 s on 4 vCPUs (Intel Xeon).", "Together these used 21 vCPU-minutes."]}}